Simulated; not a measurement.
{"formula": "K4AtO6", "space_group": "R-3c", "property": "relaxed structure and formation energy", "method": {"name": "r²SCAN", "program": "our DFT code", "known_error": "On oxides and halides in our tests, it missed measured formation enthalpies by 0.07 eV per atom and volumes by 1% on average."}, "notes": ["A learned potential took the relaxation's first steps, and DFT finished it. No distortion of lower symmetry was looked for, except any that an order of spins or orbitals brings, so the crystal may be unstable against one.", "The values with spin–orbit coupling rest on a further run, with no atom moved and the spins started along c. All the others leave it out. In our tests on six compounds, our DFT code and VASP differed by 0.01 eV per atom on average in the coupling's effect on the formation energy.", "The hull is built from a list of measured and predicted phases of these elements, in the same method. Most of those were relaxed by a learned potential and then loosely by DFT, which in a few left the potential's cell as it was.", "The states at the Fermi level are averaged over about 0.1 eV.", "A label such as K1 counts that element's sites, in the structure's order.", "The formation energy is relative to bcc K, solid At₂ (a calculated form, as the solid has never been made) and O₂ molecules.", "Our list of phases has no other structure of this formula, so none was compared.", "Nearly all the compounds of At from which the hull is built are copies of like elements' compounds, so a missing competing phase is likelier than usual.", "Spin–orbit coupling, left out unless a result names it, is strong in At. In our r²SCAN tests it raised four astatides' formation energies by 0.2 eV per At atom, lowered KAtF₄'s by as much, and narrowed the astatides' gaps by up to 0.9 eV.", "Astatine has no stable isotope, so this crystal is radioactive.", "Without a U, r²SCAN can turn an insulating oxide or halide with moments into a metal.", "r²SCAN can give a metal moments that are too large, or that the real one lacks, and can choose the wrong order."], "caution": "Some of these results are doubtful; see the notes after them.", "structure": {"cell": {"a": 10.367, "c": 13.146}, "sites": [["K", "6a", 0, 0, 0.25], ["K", "18e", 0.3468, 0, 0.25], ["At", "6b", 0, 0, 0], ["O", "36f", 0.0196, 0.1664, 0.4124]], "relaxed_in": "r²SCAN", "before_relaxation": {"source": "a guess, made by putting other elements into another crystal's structure, with its cell estimated from like compounds, by learned potentials and a fit to DFT's volumes", "space_group": "R-3c", "cell": {"a": 10.298, "c": 13.06}, "sites": [["K", "6a", 0, 0, 0.25], ["K", "18e", 0.3521, 0, 0.25], ["At", "6b", 0, 0, 0], ["O", "36f", 0.024, 0.1705, 0.4109]]}}, "values": {"formation_energy_eV_per_atom": -1.088, "energy_above_hull_meV_per_atom": 85, "band_gap_eV": 0.0, "states_at_fermi_level_per_eV_per_atom": 0.55, "unenhanced_sommerfeld_coefficient_mJ_per_K2_per_mol_of_atoms": 1.3, "density_g_per_cm3": 3.76, "volume_Å3_per_atom": 18.54, "magnetic_order": "ferromagnetic", "kind_of_order_is_decided_in_this_method": false, "net_moment_μB_per_formula_unit": 1.0, "formation_energy_with_spin_orbit_eV_per_atom": -1.019, "band_gap_with_spin_orbit_eV": 0.0, "states_at_fermi_level_with_spin_orbit_per_eV_per_atom": 0.55, "dimensions_of_bonding": 3, "is_polar": false, "nearest_neighbours_Å": {"At–O": 2.0, "K–O": 2.69}, "neighbours": {"K1": "6 O at 2.69 Å", "K2": "8 O at 2.82 to 3.05 Å", "At": "6 O at 2.00 Å", "O": "1 At at 2.00 Å and 5 K at 2.69 to 3.05 Å"}, "shortest_distances_of_other_pairs_Å": {"K–K": 3.6}, "lowest_mixture_of_other_formulas": [{"formula": "K5AtO6", "space_group": "C2/m", "share_of_atoms": 0.654, "formation_energy_eV_per_atom": -1.284, "structure_is_by_analogy": true}, {"formula": "KAtO3", "space_group": "P1", "share_of_atoms": 0.182, "formation_energy_eV_per_atom": -0.98, "structure_is_by_analogy": true}, {"formula": "KO2", "space_group": "P2_1/c", "share_of_atoms": 0.164, "formation_energy_eV_per_atom": -0.941, "structure_is_from": "the Materials Project"}], "energy_above_that_mixture_meV_per_atom": 85}, "notes_on_the_results": {"notes": ["The relaxed crystal is itself among the listed phases, one built by analogy with a form of K₄IO₆.", "The magnetic order is undecided, since the lowest states are too close to rank with confidence.", "Any gap is under 0.05 eV. Its Fermi level lies about 0.2 eV below a gap of about 1.5 eV, with 2 holes between them for every 22 atoms."]}, "run_times": {"relaxation_and_ground_state": ["The learned potential PET-MAD, first guess at the structure, which DFT may not use (22 atoms): 13 s on 4 vCPUs (Intel Xeon).", "Our DFT code, r²SCAN single point, 5 runs (22 atoms): from 24 s (54 k-points, light settings) to 7.0 min (54 k-points, spin-polarised, light settings) on 4 vCPUs (Intel Xeon), summing to 14 min.", "Our DFT code, r²SCAN single point, 39 runs (spin-polarised): from 16 s to 8.2 min (both of those: 22 atoms, 54 k-points, light settings) on 16 vCPUs, summing to 86 min.", "Our DFT code, r²SCAN relaxation (22 atoms, 108 k-points, spin-polarised, 8 steps): 59 s on 16 vCPUs (AMD EPYC).", "Our DFT code, r²SCAN single point with band energies, 2 runs (22 atoms, 256 k-points, spin-polarised): 70 s (bands at 101 k-points) and 77 s (bands at 19 k-points) on 16 vCPUs (Intel Xeon).", "Our DFT code, r²SCAN single point with density of states (22 atoms, 54 k-points, 432-point k-mesh for the density of states, spin-polarised): 21 s on 16 vCPUs (AMD EPYC).", "Our DFT code, r²SCAN+SOC single point with density of states (22 atoms, 54 k-points, 432-point k-mesh for the density of states): 2.9 min on 16 vCPUs (AMD EPYC).", "Together these used 26 vCPU-hours."]}}